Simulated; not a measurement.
{"series": "Hf through openings in monolayer 1T-TiS₂", "what_changes": "the opening", "about": "These values are gathered from the members' own records, and the series may have further members that aren't given here. A pair of members is compared in the methods that have both. The methods disagree on it if two put it in opposite orders, each by more than any stated margin, and it's otherwise too close to tell if one is within that margin. Signs are counted likewise. A percentage is null where the mean size is within the margin. Agreement between methods doesn't show that they're right.", "quantities": [{"quantity": "the barrier for one neutral atom to pass through, from where it lands on the upper face (0 where it falls into the opening; a low one can hide a deep trap, as it leaves out the energy to get away), in eV", "methods_and_checks": ["Plane-wave PAW DFT in our DFT code, on a neutral, free-standing sheet. r²SCAN+rVV10 (in TaS₂ and NbS₂, rev-vdW-DF2) relaxed the minima and paths, which the learned potential PET-MAD-S 1.6 proposed, and the other functionals are single points at its structures. The barriers are unchecked, as we found no measured one for a metal's passage through a known opening. Against related measurements, mostly on supported sheets or bulk crystals, r²SCAN+rVV10 missed two of our marks. Taking a top under the free atom's energy plus 0.3 eV as passable, it gave 4 of 5 reported outcomes (3 of them inferred with DFT's help), but not the only one that was blocked, Au at bilayer silica. For K on graphene it gave a binding 46% (0.46 eV) stronger, and a height just over 7% lower, than those on graphite, against marks of 25% and 7%. It met our marks on 6 bond lengths in graphene's holes (1.2% off on average; 4 are EXAFS fits of N-doped carbon powders) and on adatoms' sites and magnetism (5 of 6 right, but not Co's site). The search can miss a lower path or minimum. A second one, with other random starts and twice the effort, moved 5 of 58 random cases' barriers by over 0.1 eV: one down by 0.4 eV (53%), and four up by 8 to 14%. Another learned potential led DFT to a barrier over 0.1 eV lower in 2 of 27 (by 4 to 5%), and to such a deeper minimum in 1 of 28 (by 7% of its binding). Cells about twice as large moved 10 barriers by 0.05 eV on average (1.5% of their mean, but 45% of the smallest), and their binding energies by up to 7%, though the cases that depend most on the k-mesh weren't among them. In 4 cases VASP, on the same structures, differed by up to 0.02 eV in the barrier (at most 8%) and up to 0.13 eV in the binding energy (29% of that one)."], "members": [{"member": "no defect", "note": "A trap lies on the path, out of which the atom has to climb about 2.2 eV in r²SCAN+rVV10, more than the barrier from above.", "r²SCAN+rVV10": 1.45, "HSE06+rVV10": 0.95, "rev-vdW-DF2": 1.39, "RPBE": 1.33}, {"member": "one S vacancy in the upper face", "note": "A trap lies on the path, out of which the atom has to climb about 1.2 eV in r²SCAN+rVV10, more than the barrier from above. On the way from below the atom meets a trap, out of which it has to climb about 1.2 eV in r²SCAN+rVV10, more than the barrier from that side. At the landing from above the guest has pulled one of the sheet's atoms from its place, so the opening has changed.", "r²SCAN+rVV10": 0.89, "HSE06+rVV10": 0.85, "rev-vdW-DF2": 0.75, "RPBE": 0.85}, {"member": "two S vacancies, one in each face and as close as they can be", "note": "From above the atom can stop at a height of 2.1 Å, but a way that never rises more than 0.1 eV above that leads on to a minimum that is 0.42 eV lower, in r²SCAN+rVV10 on the coarser k-mesh. So that minimum is taken as the landing. ", "r²SCAN+rVV10": 0.79, "HSE06+rVV10": 0.74, "rev-vdW-DF2": 0.8, "RPBE": 0.85}], "agreement": {"margin": 0.1, "all methods": {"on_each_member's_sign": {"agree": 3, "disagree": 0}, "on_each_pair's_order": {"agree": 1, "disagree": 0, "too_close_to_tell": 2}}, "HSE06+rVV10 against r²SCAN+rVV10": {"on_each_member's_sign": {"agree": 3, "disagree": 0}, "on_each_pair's_order": {"agree": 1, "disagree": 0, "too_close_to_tell": 2}, "mean_difference": -0.197, "mean_absolute_difference_as_percent_of_the_mean_size": 18.8, "mean_absolute_difference_in_changes_between_members_as_percent_of_their_mean_size": 69.7}, "rev-vdW-DF2 against r²SCAN+rVV10": {"on_each_member's_sign": {"agree": 3, "disagree": 0}, "on_each_pair's_order": {"agree": 2, "disagree": 0, "too_close_to_tell": 1}, "mean_difference": -0.0633, "mean_absolute_difference_as_percent_of_the_mean_size": 6.7, "mean_absolute_difference_in_changes_between_members_as_percent_of_their_mean_size": 22.7}, "RPBE against r²SCAN+rVV10": {"on_each_member's_sign": {"agree": 3, "disagree": 0}, "on_each_pair's_order": {"agree": 2, "disagree": 0, "too_close_to_tell": 1}, "mean_difference": -0.0333, "mean_absolute_difference_as_percent_of_the_mean_size": 7.0, "mean_absolute_difference_in_changes_between_members_as_percent_of_their_mean_size": 27.3}}}, {"quantity": "the atom's binding energy in the deepest minimum that was found at the opening with the sheet's atoms in their places, from the free atom (positive where it binds), in eV", "methods_and_checks": ["Plane-wave PAW DFT in our DFT code, on a neutral, free-standing sheet. r²SCAN+rVV10 (in TaS₂ and NbS₂, rev-vdW-DF2) relaxed the minima and paths, which the learned potential PET-MAD-S 1.6 proposed, and the other functionals are single points at its structures. The barriers are unchecked, as we found no measured one for a metal's passage through a known opening. Against related measurements, mostly on supported sheets or bulk crystals, r²SCAN+rVV10 missed two of our marks. Taking a top under the free atom's energy plus 0.3 eV as passable, it gave 4 of 5 reported outcomes (3 of them inferred with DFT's help), but not the only one that was blocked, Au at bilayer silica. For K on graphene it gave a binding 46% (0.46 eV) stronger, and a height just over 7% lower, than those on graphite, against marks of 25% and 7%. It met our marks on 6 bond lengths in graphene's holes (1.2% off on average; 4 are EXAFS fits of N-doped carbon powders) and on adatoms' sites and magnetism (5 of 6 right, but not Co's site). The search can miss a lower path or minimum. A second one, with other random starts and twice the effort, moved 5 of 58 random cases' barriers by over 0.1 eV: one down by 0.4 eV (53%), and four up by 8 to 14%. Another learned potential led DFT to a barrier over 0.1 eV lower in 2 of 27 (by 4 to 5%), and to such a deeper minimum in 1 of 28 (by 7% of its binding). Cells about twice as large moved 10 barriers by 0.05 eV on average (1.5% of their mean, but 45% of the smallest), and their binding energies by up to 7%, though the cases that depend most on the k-mesh weren't among them. In 4 cases VASP, on the same structures, differed by up to 0.02 eV in the barrier (at most 8%) and up to 0.13 eV in the binding energy (29% of that one)."], "members": [{"member": "no defect", "note": "In r²SCAN+rVV10 a minimum with an atom of the sheet out of its place lies 0.57 eV deeper. In its deepest minimum the guest has opened a bond of the sheet, and pushed one Ti 1.5 Å from its site. That minimum still counts, as each atom keeps at least half of its bonds.", "r²SCAN+rVV10": 6.9, "HSE06+rVV10": 6.8, "rev-vdW-DF2": 6.78, "RPBE": 6.15}, {"member": "one S vacancy in the upper face", "note": "At the landing from above the guest has pulled one of the sheet's atoms from its place, so the opening has changed.", "r²SCAN+rVV10": 6.54, "HSE06+rVV10": 6.41, "rev-vdW-DF2": 6.42, "RPBE": 5.8}, {"member": "two S vacancies, one in each face and as close as they can be", "note": "In r²SCAN+rVV10 a minimum with an atom of the sheet out of its place lies 0.42 eV deeper. In its deepest minimum the guest has taken the site of one Ti, which it has pushed 2.6 Å away. That minimum still counts, as that atom keeps at least half of its bonds. ", "r²SCAN+rVV10": 7.34, "HSE06+rVV10": 7.47, "rev-vdW-DF2": 7.15, "RPBE": 6.47}], "agreement": {"margin": 0.1, "all methods": {"on_each_member's_sign": {"agree": 3, "disagree": 0}, "on_each_pair's_order": {"agree": 3, "disagree": 0}}, "HSE06+rVV10 against r²SCAN+rVV10": {"on_each_member's_sign": {"agree": 3, "disagree": 0}, "on_each_pair's_order": {"agree": 3, "disagree": 0}, "mean_difference": -0.0333, "mean_absolute_difference_as_percent_of_the_mean_size": 1.7, "mean_absolute_difference_in_changes_between_members_as_percent_of_their_mean_size": 32.5}, "rev-vdW-DF2 against r²SCAN+rVV10": {"on_each_member's_sign": {"agree": 3, "disagree": 0}, "on_each_pair's_order": {"agree": 3, "disagree": 0}, "mean_difference": -0.143, "mean_absolute_difference_as_percent_of_the_mean_size": 2.1, "mean_absolute_difference_in_changes_between_members_as_percent_of_their_mean_size": 8.7}, "RPBE against r²SCAN+rVV10": {"on_each_member's_sign": {"agree": 3, "disagree": 0}, "on_each_pair's_order": {"agree": 3, "disagree": 0}, "mean_difference": -0.787, "mean_absolute_difference_as_percent_of_the_mean_size": 11.4, "mean_absolute_difference_in_changes_between_members_as_percent_of_their_mean_size": 16.2}}}]}